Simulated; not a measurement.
{"formula": "BiCuIrO5", "space_group": "P-1", "property": "Bader charges", "method": {"name": "r²SCAN+U (U = 3 eV on Cu), with Bader's analysis of the density", "program": "our DFT code", "known_error": "In our tests on over 100 crystals, our DFT code's and VASP's mean charges of an element differed by 0.01 e in the median, and by about 0.3 e at most, in perchlorates, where our DFT code's match a calculation with all the electrons."}, "notes": ["Sites are numbered by element in the order of the structure's list, and are given only where an element's atoms differ by 0.05 e or more.", "A Bader charge is not an oxidation state: in a salt it's usually smaller, and in an alloy it also counts how the atoms share the space.", "Our own script averages the atoms' charges, and gives any maximum of the density on a bond between two like atoms of a non-metal or metalloid to those atoms.", "Electrons between the atoms, as in an electride, count as an atom's unless the density has a maximum there.", "The values leave out spin–orbit coupling.", "The remaining notes are on the crystal's structure and ground state.", "The magnetic orders were compared without spin–orbit coupling, which is strong on Ir, and can change which is lowest.", "r²SCAN+U can choose the wrong magnetic order, or give one to a crystal that really has none.", "With a U, an order of the d orbitals can distort a crystal far more than it really does."], "caution": "The crystal's structure or ground state is in some doubt; see the notes after the results.", "structure": {"cell": {"a": 6.04, "b": 6.136, "c": 6.279, "alpha": 102.08, "beta": 117.78, "gamma": 100}, "sites": [["Bi", "2i", 0.1589, 0.4846, 0.8206], ["Cu", "2i", 0.3465, 0.9995, 0.6356], ["Ir", "1a", 0, 0, 0], ["Ir", "1h", 0.5, 0.5, 0.5], ["O", "2i", 0.0275, 0.9156, 0.2943], ["O", "2i", 0.177, 0.3356, 0.172], ["O", "2i", 0.2617, 0.6617, 0.5609], ["O", "2i", 0.3086, 0.9222, 0.0538], ["O", "2i", 0.4202, 0.3336, 0.7086]], "relaxed_in": "r²SCAN+U (U = 3 eV on Cu)", "starting_structure": "a calculated one from the Alexandria database"}, "values": {"mean_charges_e": {"Bi": 2.02, "Cu": 1.2, "Ir": 1.97, "O": -1.04}, "charges_of_unlike_sites_e": {"Ir1": 2.12, "Ir2": 1.82, "O1": -1.05, "O2": -1.01, "O3": -1.09, "O4": -0.98, "O5": -1.07}, "mean_basin_volumes_Å3": {"Bi": 16.6, "Cu": 10.4, "Ir": 11.8, "O": 11.4}}, "ground_state": {"method": "r²SCAN+U", "program": "our DFT code", "energy_above_hull_meV_per_atom": 20, "magnetic_order": "antiferromagnetic"}, "notes_on_the_results": {"notes": ["The remaining notes are on the crystal's structure and ground state.", "The crystal's relaxation began in space group C2/c with 16 atoms in the primitive cell, and didn't keep that symmetry.", "Against the structure on which the magnetic orders were first compared, the lowest one's relaxation strains the crystal by up to 11.4% and shifts atoms by up to 0.65 Å.", "The crystal comes out as a metal with its U, which suits insulators: a U favours moments, and an order of charges or orbitals that would open a gap can be missed."]}, "run_times": {"this_property": ["Our DFT code, r²SCAN+U single point with Bader charges (32 atoms, 224 k-points, spin-polarised): 2.4 min on 16 vCPUs (AMD EPYC)."]}}